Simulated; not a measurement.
{"formula": "Sc2MgAu4Ga", "space_group": "R-3m", "property": "orbital make-up of the electronic states", "method": {"name": "r²SCAN, with Löwdin's projections of the states", "program": "our DFT code", "known_error": "In our tests on 61 crystals, our DFT code and VASP agreed within 0.05 eV on a centre and 1 point on a share nine times in ten, but another choice of orbitals often changes a share by 10 to 60% of itself, and typically moves a centre by 0.1 eV, or by 0.3 for an early metal's d and 0.7 for a metal's p."}, "notes": ["Our DFT code projects the states on free atoms' orbitals, made orthogonal by Löwdin's method, and our own script averages over energy, so counts and shares are approximate.", "A shell's centre is the mean energy of the middle 80% of its filled states, over all its element's atoms, and its marks are the means around their 10% and 90% points. Its count includes its share of the bonds, so a formally empty shell has one too.", "Energies are from the Fermi level, and states are counted down to −12 eV, or −17 for Sc 3d, Ga 4s and Ga 4p. A shell may have gaps between its marks, so its centre is a mean and needn't be a level. Weight in a distant band can pull a mark far out, and the centre too.", "Densities of states are of both spins, and are converged to about 5%, except beside narrow peaks and in dips. Those at the Fermi level are averaged over about 0.1 eV, so beside a steep edge they take in its tail.", "The rest of the states lies in shells that aren't named, such as most elements' outer s, or in no orbital, as between the atoms. Most metals' empty p shells aren't projected on, so their neighbours' counts and shares take in part of that weight.", "The d shell of Sc is wide enough to take in part of the neighbours' states, so its weight in the filled states and at the Fermi level can be too high.", "These states are calculated without spin–orbit coupling, which would split Au 5d."], "values": {"filled_shells": {"Sc 3d": {"electrons_per_atom": 2.0, "centre_eV": -2.65, "lower_mark_eV": -6.2, "upper_mark_eV": -0.3}, "Au 5d": {"electrons_per_atom": 9.6, "centre_eV": -5.15, "lower_mark_eV": -6.2, "upper_mark_eV": -3.9}, "Ga 4s": {"electrons_per_atom": 1.4, "centre_eV": -6.49, "lower_mark_eV": -9.1, "upper_mark_eV": -1.7}, "Ga 4p": {"electrons_per_atom": 2.7, "centre_eV": -3.36, "lower_mark_eV": -6.8, "upper_mark_eV": -0.5}}, "states_at_the_fermi_level_per_eV_per_atom": 0.4, "mean_states_per_eV_per_atom_in_ranges_from_the_fermi_level": {"−1.5 to 0 eV": 0.4, "−0.3 to 0 eV": 0.39, "0 to 0.3 eV": 0.49, "0 to 1.5 eV": 0.38}, "shares_at_the_fermi_level_percent": {"Sc 3d": 50, "Ga 4p": 13, "Au 5d": 10, "Ga 4s": 1, "the rest": 27}, "states_at_the_fermi_level_per_eV_per_atom_of_its_element": {"Sc 3d": 0.8, "Au 5d": 0.076, "Ga 4s": 0.036, "Ga 4p": 0.4}}, "structure": {"cell": {"a": 4.666, "c": 22.966}, "sites": [["Sc", "6c", 0, 0, 0.2472], ["Mg", "3a", 0, 0, 0], ["Au", "6c", 0, 0, 0.1222], ["Au", "6c", 0, 0, 0.3726], ["Ga", "3b", 0, 0, 0.5]], "relaxed_in": "r²SCAN", "starting_structure": "a calculated one from the Alexandria database"}, "ground_state": {"method": "r²SCAN", "program": "our DFT code", "energy_above_hull_meV_per_atom": 70, "magnetic_order": "none"}, "notes_on_the_results": {"notes": ["Within 1.5 eV of the Fermi level the density of states, per eV and atom and averaged over about 0.1 eV, is highest (0.55) at the upper end of that range. Within 1.5 eV of the Fermi level it is lowest (0.27) at +0.70 eV."]}, "run_times": {"this_property": ["Our DFT code, r²SCAN single point with density of states (8 atoms, 9×9×9 k-mesh, 17×17×17 k-mesh for the density of states): 26 s on 16 vCPUs (AMD EPYC)."]}}